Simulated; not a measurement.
{"formula": "Na4Ca2SnAs4", "space_group": "Cc", "property": "Mössbauer parameters", "of": {"nucleus": "119Sn"}, "method": {"name": "r²SCAN+rVV10", "program": "dft", "known_error": "In our tests its isomer shifts missed 27 measured ones by 0.12 mm/s on average, and its splittings were typically a quarter off, and too large for tin(II)."}, "notes": ["The parameters are for atoms at rest. Velocities are for the γ ray of 23.87 keV. The splitting has the sign of eQVzz, for the excited level's tabulated quadrupole moment Q of −132 mb (Stone, IAEA, INDC(NDS)-0833, 2021).", "The isomer shift is against CaSnO₃ or SnO₂, from the density at the nucleus by a straight line that is fitted to the measured shifts of 27 sites. How well it ranks similar crystals hasn't been tested.", "Spin–orbit coupling is left out, which can move the gradients at and beside Sn. In our tests it moved some heavy elements' by next to nothing, and Bi's in Bi₂Se₃ by over half.", "Where the asymmetry is near 1, the signs and Vzz's axis say little."], "caution": "The crystal's structure or ground state is in some doubt; see the notes after the results.", "structure": {"cell": {"a": 9.566, "b": 16.593, "c": 7.23, "beta": 92.47}, "sites": [["Na", "4a", 0, 0.0738, 0], ["Na", "4a", 0.0719, 0.4227, 0.5554], ["Na", "4a", 0.0807, 0.2314, 0.6978], ["Na", "4a", 0.2911, 0.3535, 0.0254], ["Ca", "4a", 0.2808, 0.0253, 0.6995], ["Ca", "4a", 0.4959, 0.2366, 0.707], ["Sn", "4a", 0.2927, 0.1668, 0.3204], ["As", "4a", 0.0053, 0.4119, 0.961], ["As", "4a", 0.0666, 0.0907, 0.4116], ["As", "4a", 0.2809, 0.313, 0.4342], ["As", "4a", 0.2899, 0.1627, 0.9594]], "relaxed_in": "r²SCAN+rVV10", "starting_structure": "a guess, made by putting other elements into another crystal's structure, and relaxing or resizing it with learned potentials"}, "values": {"sites": {"Sn": {"isomer_shift_mm_per_s": 1.55, "quadrupole_splitting_mm_per_s": 0.39, "Vzz_1e21_V_per_m2": -4.1, "asymmetry": 0.93, "Vzz_axis": "at 22° to its shortest bond (to As)"}}}, "ground_state": {"method": "r²SCAN+rVV10", "program": "dft", "energy_above_hull_meV_per_atom": 0, "magnetic_order": "none"}, "notes_on_the_results": {"notes": ["By Löwdin's projections, Sn's valence shell holds 1.20 s and 2.44 p electrons, of which the p orbital along the axis of Vzz holds 0.83 electrons, and the two across it 0.81 each on average. These counts move charge from anions to cations, so they compare only between sites with like neighbours, and to about 0.03 electron. In our tests an imbalance of under 0.2 electron followed the gradient poorly. In a few test crystals an s electron was worth about +3.6 mm/s of shift, and a p electron −0.4.", "The remaining notes are on the crystal's structure and ground state.", "At its size, the gap in r²SCAN+rVV10 is typically 20 to 40% too narrow, by our tests, and can be under half the real one."]}, "run_times": {"this_property": ["r²SCAN+rVV10 single point with electric field gradients (22 atoms, 80 k-points): 43 s on 16 vCPUs (Intel Xeon).", "r²SCAN+rVV10 single point (22 atoms, 80 k-points): 22 s on 16 vCPUs (AMD EPYC).", "Together these used 17 vCPU-minutes."]}}